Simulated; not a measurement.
{"formula": "BaPdCuSn2", "space_group": "I-4m2", "property": "Bader charges", "method": {"name": "r²SCAN, with Bader's analysis of the density", "program": "our DFT code", "known_error": "In our tests on over 100 crystals, our DFT code's and VASP's mean charges of an element differed by 0.01 e in the median, and by about 0.3 e at most, in perchlorates, where our DFT code's match a calculation with all the electrons."}, "notes": ["A Bader charge is not an oxidation state: in a salt it's usually smaller, and in an alloy it also counts how the atoms share the space.", "Our own script averages the atoms' charges, and gives any maximum of the density on a bond between two like atoms of a non-metal or metalloid to those atoms.", "Electrons between the atoms, as in an electride, count as an atom's unless the density has a maximum there.", "The values leave out spin–orbit coupling."], "structure": {"cell": {"a": 4.742, "c": 10.961}, "sites": [["Ba", "2a", 0, 0, 0], ["Pd", "2c", 0, 0.5, 0.25], ["Cu", "2d", 0, 0.5, 0.75], ["Sn", "4e", 0, 0, 0.3608]], "relaxed_in": "r²SCAN", "starting_structure": "a calculated one from the Alexandria database"}, "values": {"mean_charges_e": {"Ba": 1.28, "Pd": -0.76, "Cu": -0.26, "Sn": -0.13}, "mean_basin_volumes_Å3": {"Ba": 27.0, "Pd": 23.6, "Cu": 18.4, "Sn": 27.2}}, "ground_state": {"method": "r²SCAN", "program": "our DFT code", "energy_above_hull_meV_per_atom": 62, "magnetic_order": "none"}, "run_times": {"this_property": ["Our DFT code, r²SCAN single point with Bader charges (5 atoms, 864 k-points): 34 s on 4 vCPUs (Intel Xeon)."]}}